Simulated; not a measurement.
{"material": "ZrMo₂ on 4H-SiC(0001)", "family": "contacts to silicon carbide", "design": {"semiconductor": "4H-SiC", "face": "(0001)", "contact": "ZrMo2"}, "name": "ZrMo₂ on 4H-SiC(0001)", "semiconductor": "4H-SiC", "semiconductor_face": "(0001)", "contact": "ZrMo2", "contact_structure": "relaxed from COD 1522745", "contact_space_group": "Fd-3m", "spin": "none, so any magnetic order is left out", "terminating_element": null, "segregated_element": null, "method": "Periodic cells of alternating semiconductor and contact, each with two interfaces and its own orientation of the contact, which takes the strain. The learned potential PET-MAD chose each cell's endings and arrangement. Our DFT code then relaxed all but the semiconductor's middle in r²SCAN (PAW, 480 eV). A barrier joins r²SCAN's Fermi level to the bulk's HSE06 band edges through the electrostatic potential in that middle, with spin–orbit coupling in the valence edge. It is the named face's, and the interface energy is the mean of that face's and the opposite one's. The interface energy is against the bulk semiconductor and the strained contact, whose strain energy is the learned potential's, at the chemical potentials given, which are in the middle of any range that is left free, and against the pure element for any added atoms. That with no reservoir has each cell at the potentials that favour it least, of those that the two crystals allow. A relaxation has settled once its forces are under 0.12 eV/Å and the next step promises under 0.03 eV, or once they are under 0.35 eV/Å and two steps have gained under 0.03 eV.", "check_against_measurements": {"summary": "This method failed its comparison with measurements on such contacts. Against 8 published barriers of cleanly laid or reacted contacts on bare 6H-SiC, it was 0.39 eV off (root mean square), and 0.18 eV too high on average. Seven more, on oxygen-covered 3C-SiC, were 0.71 eV too low. Over all 15, the difference between two contacts was 0.51 eV off, which is worse than the 0.41 eV of predicting none, and had the right sign in only 12 of 23 pairs that differ by 0.2 eV or more. Most compounds, and interface energies, are unchecked. The calculated gaps are 0.11 to 0.14 eV under the measured ones in Hara's thesis (Kyoto University). So these values are this method's, and aren't known to be a real contact's.", "properties": {}}, "notes": ["on this polar face the barrier is rough, as the potential's slope in the semiconductor's middle is followed in a straight line to the face", "every interface is clean and at 0 K; the search lets the outer 3 to 4 Å of each crystal mix, which for a reactive metal can take up most or all of the contact, as that may be only 11 Å thick", "the search is short and can miss the lowest arrangement, and the barriers have no image lowering or band bending", "the k-mesh is shifted to leave out the zone's centre, so states at a band's very edge aren't sampled; a negative barrier means that the Fermi level lies in the band, and its size is rough", "VASP supplied the band edges' small steps from the k-mesh to the true extrema, and the spin–orbit shift", "the search could add or remove outer atoms, so the element that meets the contact needn't be the one that usually ends this face"], "caution": "Some of these results are doubtful; see the notes after them.", "electron_barrier_eV": 0.99, "hole_barrier_eV": 2.15, "hse06_band_gap_eV": 3.14, "interface_energy_J_per_m2": 0.61, "interface_energy_with_no_reservoir_J_per_m2": 1.19, "values_are": "means over the cells", "cells_without_a_result": 0, "barrier_standard_error_eV": 0.27, "barrier_standard_error_is": "from the 0.27 eV by which such a contact's cells usually scatter", "chemical_potentials_against_the_elements_eV": {"Si": -0.36, "C": -0.36, "Zr": -0.2, "Mo": -0.1}, "cells": [{"contact_face": "(111)", "contact_strains_percent": [-0.8, -0.8], "area_angstrom2": 24.6, "formula": "C24Mo13Si27Zr10", "electron_barrier_eV": 0.99, "hole_barrier_eV": 2.15, "interface_energy_J_per_m2": 0.61, "rough_electron_barrier_at_the_opposite_face_eV": 1.55, "k_mesh": [6, 6, 1], "largest_force_eV_per_angstrom": 0.078, "relaxation_settled": true, "thickest_mixed_layer_angstrom": 2.3, "contact_atoms": 23, "contact_atoms_over_3.6_angstrom_from_the_semiconductors": 15, "structure_from_the_learned_potential": {"lattice_angstrom": [[0.0, 5.327, 0.0], [-4.614, -2.664, 0.0], [0.652, 1.301, 39.281]], "species": ["Mo", "Mo", "Mo", "Zr", "Mo", "Zr", "Si", "Si", "Zr", "Si", "Zr", "C", "C", "C", "Si", "Si", "Si", "C", "C", "C", "Si", "Si", "Si", "C", "C", "C", "Si", "Si", "Si", "C", "C", "C", "Si", "Si", "Si", "C", "C", "C", "Si", "Si", "Si", "C", "C", "C", "Si", "Si", "Si", "C", "C", "C", "Si", "Si", "Si", "C", "C", "C", "Si", "Si", "Si", "Zr", "Mo", "Zr", "Mo", "Mo", "Mo", "Zr", "Mo", "Zr", "Mo", "Mo", "Mo", "Zr", "Mo", "Zr"], "cartesian_positions_angstrom": [[-2.958, 1.81, -18.212], [-2.96, -0.869, -18.212], [-0.66, 3.133, -18.203], [-0.674, 0.461, -16.601], [-3.678, 0.53, -16.044], [-2.175, 3.145, -15.279], [-4.504, -0.95, -14.313], [-4.526, 1.907, -14.152], [-2.273, 0.505, -13.242], [-0.923, 2.847, -12.373], [-3.518, -1.95, -12.024], [-3.071, -0.052, -10.457], [-1.555, 2.716, -10.431], [-0.015, 0.007, -10.296], [-3.09, 1.699, -9.8], [-1.538, -0.85, -9.76], [-0.026, 1.805, -9.739], [-3.064, 1.764, -7.896], [-1.544, -0.893, -7.866], [-0.006, 1.787, -7.86], [-3.075, 3.545, -7.254], [-0.0, 3.558, -7.24], [-1.539, 0.881, -7.237], [-1.539, 0.887, -5.347], [-3.077, -1.78, -5.356], [-4.611, 0.89, -5.348], [-4.613, -0.889, -4.727], [-1.539, 4.438, -4.726], [-3.076, 1.776, -4.723], [-4.614, -0.888, -2.836], [-1.538, 4.44, -2.836], [-3.076, 1.776, -2.836], [-3.076, 0.0, -2.205], [0.0, 0.0, -2.205], [-1.538, 2.664, -2.205], [-3.076, 0.0, -0.312], [0.0, 0.0, -0.312], [-1.538, 2.664, -0.312], [-4.614, -0.888, 0.312], [-1.538, 4.44, 0.312], [-3.076, 1.776, 0.312], [-4.614, -0.888, 2.199], [-1.538, 4.44, 2.199], [-3.076, 1.776, 2.199], [-1.538, 0.888, 2.83], [-3.076, -1.776, 2.83], [-4.614, 0.888, 2.83], [-1.535, 0.896, 4.736], [-3.081, -1.775, 4.736], [-4.608, 0.885, 4.736], [-4.613, -0.886, 5.371], [-1.537, 4.441, 5.316], [-3.075, 1.778, 5.346], [-1.539, 4.441, 7.189], [-3.078, 1.777, 7.248], [-0.001, 1.778, 7.294], [-3.019, 0.01, 7.852], [-0.022, 5.275, 7.853], [-1.575, 2.709, 7.853], [0.0, 1.778, 9.824], [-3.075, 1.777, 9.802], [-1.536, 4.443, 10.461], [-1.561, 1.778, 12.246], [-3.829, 0.469, 12.244], [-3.83, 3.084, 12.243], [-1.538, 4.441, 13.862], [-0.0, 1.776, 14.451], [-3.076, 1.776, 14.978], [-3.076, -0.892, 16.642], [-0.773, 3.105, 16.642], [-0.775, 0.438, 16.642], [-3.084, 1.77, 18.288], [-1.548, 4.43, 18.872], [-0.009, 1.768, 19.396]]}, "structure_relaxed_in_r2scan": {"lattice_angstrom": [[0.0, 5.327, 0.0], [-4.614, -2.664, 0.0], [0.631, 1.288, 39.357]], "species": ["Mo", "Mo", "Mo", "Zr", "Mo", "Zr", "Si", "Si", "Zr", "Si", "Zr", "C", "C", "C", "Si", "Si", "Si", "C", "C", "C", "Si", "Si", "Si", "C", "C", "C", "Si", "Si", "Si", "C", "C", "C", "Si", "Si", "Si", "C", "C", "C", "Si", "Si", "Si", "C", "C", "C", "Si", "Si", "Si", "C", "C", "C", "Si", "Si", "Si", "C", "C", "C", "Si", "Si", "Si", "Zr", "Mo", "Zr", "Mo", "Mo", "Mo", "Zr", "Mo", "Zr", "Mo", "Mo", "Mo", "Zr", "Mo", "Zr"], "cartesian_positions_angstrom": [[-2.944, 1.843, -18.269], [-2.95, -0.838, -18.28], [-0.644, 3.162, -18.263], [-0.688, 0.492, -16.66], [-3.743, 0.536, -16.104], [-2.203, 3.166, -15.427], [-4.514, -0.968, -14.336], [-4.548, 1.937, -14.189], [-2.297, 0.5, -13.373], [-0.969, 2.786, -12.388], [-3.531, -1.916, -12.021], [-3.077, -0.052, -10.456], [-1.548, 2.697, -10.433], [-0.01, -0.005, -10.291], [-3.094, 1.697, -9.792], [-1.542, -0.859, -9.773], [-0.03, 1.792, -9.732], [-3.058, 1.759, -7.886], [-1.537, -0.895, -7.867], [-0.001, 1.783, -7.854], [-3.067, 3.543, -7.253], [0.004, 3.557, -7.239], [-1.535, 0.876, -7.235], [-1.536, 0.886, -5.342], [-3.075, -1.781, -5.352], [-4.609, 0.888, -5.344], [-4.61, -0.89, -4.726], [-1.536, 4.437, -4.726], [-3.074, 1.775, -4.723], [-4.614, -0.888, -2.836], [-1.538, 4.44, -2.836], [-3.076, 1.776, -2.836], [-3.076, 0.0, -2.205], [0.0, 0.0, -2.205], [-1.538, 2.664, -2.205], [-3.076, 0.0, -0.312], [0.0, 0.0, -0.312], [-1.538, 2.664, -0.312], [-4.614, -0.888, 0.312], [-1.538, 4.44, 0.312], [-3.076, 1.776, 0.312], [-4.614, -0.888, 2.199], [-1.538, 4.44, 2.199], [-3.076, 1.776, 2.199], [-1.538, 0.888, 2.83], [-3.076, -1.776, 2.83], [-4.614, 0.888, 2.83], [-1.535, 0.894, 4.728], [-3.084, -1.778, 4.728], [-4.61, 0.88, 4.728], [-4.614, -0.889, 5.382], [-1.539, 4.438, 5.31], [-3.077, 1.774, 5.341], [-1.539, 4.437, 7.162], [-3.077, 1.773, 7.232], [-0.001, 1.773, 7.298], [-3.002, 0.008, 7.871], [-0.029, 5.255, 7.871], [-1.585, 2.721, 7.872], [-0.0, 1.772, 9.82], [-3.077, 1.772, 9.837], [-1.536, 4.435, 10.589], [-1.549, 1.774, 12.259], [-3.83, 0.456, 12.255], [-3.836, 3.09, 12.255], [-1.534, 4.438, 13.89], [0.01, 1.778, 14.471], [-3.069, 1.779, 14.999], [-3.07, -0.886, 16.659], [-0.764, 3.108, 16.664], [-0.765, 0.449, 16.663], [-3.073, 1.778, 18.322], [-1.532, 4.444, 18.87], [0.002, 1.779, 19.424]]}}], "notes_on_the_results": {"notes": ["in its cell the two crystals have mixed, so the interface isn't abrupt: the barrier there is that of the mixed layer found, and not of the contact's own crystal and face, and the interface energy includes the heat of that reaction, as far as this thin cell and short search let it go", "the search could add or remove atoms at the chemical potentials given, as if from a reservoir, and the interface energy includes what that gained; had the two crystals been their only source, with pure elements left over, the same cells would give 1.19 J/m², or less if those elements reacted in turn"]}, "run_times": ["structure search with the learned potential PET-MAD (74 atoms): 458 s on 16 vCPUs (AMD EPYC).", "r²SCAN relaxation in our DFT code (74 atoms): 103 s on 16 vCPUs (AMD EPYC).", "r²SCAN single point in our DFT code (74 atoms): 171 s on 16 vCPUs (AMD EPYC)."]}